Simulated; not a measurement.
{"formula": "SrPaF6", "space_group": "Fm-3m", "property": "band gap", "method": {"name": "HSE06, without phonons or spin–orbit coupling", "program": "dft", "known_error": "We have no test on such magnets, and in our tests on four magnetic dioxides of actinides HSE06 missed the measured gap by 0.3 eV on average."}, "notes": ["The least direct gap is taken within one spin.", "Spin–orbit coupling, which is left out, splits a partly filled f shell, and may change this gap markedly.", "The remaining notes are on the crystal's structure and ground state.", "Few compounds of Pa have been made, so a missing competing phase is likelier than usual.", "A partly filled 5f shell has several states in r²SCAN, and a calculation can end in one that is up to 0.1 eV per atom above the lowest, with another gap and another ranking of the magnetic orders.", "r²SCAN puts the filled 5f levels of protactinium too high and the empty ones too low, so the real gap may be much wider than r²SCAN's, as it was by 1.5 to 2 eV in our tests of three dioxides.", "r²SCAN can choose the wrong magnetic order, or give one to a crystal that really has none."], "caution": "The crystal's structure or ground state is in some doubt; see the notes after the results.", "values": {"band_gap_eV": 3.3, "gap_type": "indirect, but nearly direct", "valence_top_at": "X", "conduction_bottom_at": "Γ", "least_direct_gap_eV": 3.32, "least_direct_gap_at": "Γ", "band_gap_with_spin_orbit_eV": null, "sizes_of_the_largest_moments_within_atomic_spheres_μB": {"Pa": 0.79}}, "structure": {"cell": {"a": 9.239}, "sites": [["Sr", "4a", 0, 0, 0], ["Pa", "4b", 0.5, 0.5, 0.5], ["F", "24e", 0.2616, 0, 0]], "relaxed_in": "r²SCAN", "starting_structure": "a calculated one from the Alexandria database"}, "ground_state": {"method": "r²SCAN", "program": "dft", "energy_above_hull_meV_per_atom": 73, "band_gap_eV": 1.9, "band_gap_with_spin_orbit_eV": 1.55, "magnetic_order": "ferromagnetic", "kind_of_order_is_decided_in_this_method": false}, "notes_on_the_results": {"notes": ["Both edges belong to the majority spin.", "HSE06 with spin–orbit coupling isn't set up here for magnets. The change that the coupling makes in r²SCAN would leave a gap of 2.95 eV, but what it does to this partly filled shell there needn't hold in HSE06.", "The remaining notes are on the crystal's structure and ground state.", "The ground state's moments on protactinium are the spins alone, without the orbital moments that spin–orbit coupling brings. The real moments on protactinium, and their order, may be quite different, or they may vanish.", "The magnetic order is undecided, since the lowest states are too close to rank with confidence."]}, "run_times": {"this_property": ["HSE06 single point, 2 runs (8 atoms, 4×4×4 k-mesh, spin-polarised): 28 to 38 s each on 16 vCPUs (Intel Xeon).", "PBEsol+U single point, 2 runs (8 atoms, 16 k-points, spin-polarised): 5 to 9 s each on 4 vCPUs (Intel Xeon).", "PBEsol+U search for the lowest filling of the orbitals (8 atoms, 16 k-points, spin-polarised, light settings): 5 s on 4 vCPUs (Intel Xeon).", "Together these used 19 vCPU-minutes."]}}